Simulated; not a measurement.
{"formula": "NH6AsO4", "space_group": "I-42d", "property": "the elastic constants, and the bulk, shear and Young's moduli", "method": {"name": "small strains, starting from the crystal as relaxed in PBE+D3", "program": "our DFT code", "run_in": "PBE+D3", "as_run": ["Our DFT code strained the relaxed crystal, in PBE+D3."], "in_general": "The cell is strained slightly along each independent direction, its atoms are relaxed, and the elastic constants are read from the stresses, in the ground state's own method and magnetic order. The moduli are Hill's means for a dense polycrystal at 0 K. They say how a perfect crystal gives at first, and nothing of when it yields or breaks. Our DFT code, VASP or ABINIT gives the forces and stresses, and our own scripts fit the constants to them. Outside our DFT code they also relax the atoms, and they correct VASP's stress for its cutoff.", "caveats": ["In the real crystal, the H of each of the shortest hydrogen bonds lies in one of two places at random. Here it lies midway between them."]}, "notes": ["Our DFT code strained the relaxed crystal, in PBE+D3."], "caution": "Some of these results are doubtful; see the notes after them.", "structure": {"cell": {"a": 7.58, "c": 7.892}, "sites": [["N", "4a", 0, 0, 0], ["H", "8d", 0.3423, 0.25, 0.125], ["H", "16e", 0.0195, 0.6118, 0.324], ["As", "4b", 0, 0, 0.5], ["O", "16e", 0.0903, 0.664, 0.8714]], "relaxed_in": "PBE+D3", "starting_structure": "a calculated one from the Materials Project"}, "values": {"bulk_modulus_in_GPa": null, "shear_modulus_in_GPa": null, "Young's_modulus_in_GPa": null}, "notes_on_the_results": {"notes": ["Stiffness: a strain of about 1% moves atoms by up to 0.24 Å, and that cell ends about 7 meV per atom below the relaxed crystal. So the crystal is unstable, or only a small barrier keeps it from a lower structure, and there are no reliable elastic constants. Atoms of the site H1 move furthest, one of them roughly along b, under the strain ε₃ = +1%, ε₆ = −1.5% (x along a and y in the plane of a and b).", "A linear fit to the stresses all the same gives, in GPa, C₁₁ = 84.7, C₁₂ = 26.7, C₁₃ = 24.2, C₃₃ = 26.0, C₄₄ = 9.9, C₆₆ = 24.1 (atoms relaxed under strains of about 1%, x along a and y in the plane of a and b). Hill's mean of those gives a bulk modulus of 32.2 GPa and a shear modulus of 14.5 GPa. These numbers may be far off, and don't count as results.", "That fit includes the lower structure's stress, so its numbers aren't this crystal's."]}, "run_times": {"this_calculation": ["Our DFT code, PBE+D3 relaxation in a fixed cell for the elastic constants, 4 runs (24 atoms, 5×5×5 k-mesh): from 50 s (19 steps) to 1.8 min (18 steps) on 16 vCPUs, summing to 5.3 min."]}}